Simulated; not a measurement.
{"formula": "C8H2CrN2O5", "space_group": "C2/c", "property": "Bader charges", "method": {"name": "r²SCAN+rVV10, with Bader's analysis of the density", "program": "our DFT code", "known_error": "In our tests on over 100 crystals, our DFT code's and VASP's mean charges of an element differed by 0.01 e in the median, and by about 0.3 e at most, in perchlorates, where our DFT code's match a calculation with all the electrons."}, "notes": ["Sites are numbered by element in the order of the structure's list, and are given only where an element's atoms differ by 0.05 e or more.", "A Bader charge is not an oxidation state: in a salt it's usually smaller, and in an alloy it also counts how the atoms share the space.", "Our own script averages the atoms' charges, and gives any maximum of the density on a bond between two like atoms of a non-metal or metalloid to those atoms.", "The remaining notes are on the crystal's structure and ground state.", "In a crystal of molecules, the gap in r²SCAN+rVV10 was typically 35 to 45% narrower than by G₀W₀ in our tests."], "values": {"mean_charges_e": {"Cr": 1.28, "C": 0.93, "O": -1.2, "N": -1.53, "H": 0.17}, "charges_of_unlike_sites_e": {"C1": 0.96, "C2": 0.95, "C3": 0.93, "C4": 0.85, "C5": 0.88, "C6": 0.97, "C7": 0.97, "C8": 0.95}, "mean_basin_volumes_Å3": {"Cr": 7.9, "C": 11.1, "O": 19.6, "N": 16.8, "H": 5.2}}, "structure": {"cell": {"a": 23.64, "b": 5.748, "c": 17.564, "beta": 126.21}, "sites": [["Cr", "8f", 0.1079, 0.0293, 0.444], ["C", "8f", 0.0253, 0.2025, 0.3642], ["C", "8f", 0.0538, 0.1611, 0.9657], ["C", "8f", 0.087, 0.1465, 0.8409], ["C", "8f", 0.1315, 0.2285, 0.5489], ["C", "8f", 0.15, 0.4405, 0.689], ["C", "8f", 0.1582, 0.231, 0.4187], ["C", "8f", 0.1872, 0.1616, 0.026], ["C", "8f", 0.1828, 0.1246, 0.2223], ["O", "8f", 0.0268, 0.2994, 0.1848], ["O", "8f", 0.019, 0.271, 0.9773], ["O", "8f", 0.0748, 0.245, 0.7759], ["O", "8f", 0.1866, 0.353, 0.4001], ["O", "8f", 0.2332, 0.2844, 0.0742], ["N", "8f", 0.1437, 0.3548, 0.609], ["N", "8f", 0.1691, 0.3212, 0.205], ["H", "8f", 0.0996, 0.4228, 0.6778], ["H", "8f", 0.1893, 0.3379, 0.7506]], "relaxed_in": "r²SCAN+rVV10", "starting_structure": "a measured one from the Crystallography Open Database"}, "ground_state": {"method": "r²SCAN+rVV10", "program": "our DFT code", "energy_above_hull_meV_per_atom": 537, "magnetic_order": "none"}, "notes_on_the_results": {"notes": ["The remaining notes are on the crystal's structure and ground state.", "Its volume ends 11% smaller than in the measured structure from which it began. The calculation leaves out thermal and zero-point expansion."]}, "run_times": {"this_property": ["Our DFT code, r²SCAN+rVV10 single point with Bader charges (72 atoms, 48 k-points): 47 s on 16 vCPUs (AMD EPYC)."]}}